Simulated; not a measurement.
{"formula": "Ba2SmUO6", "space_group": "I4/m", "property": "relaxed structure and formation energy", "method": {"name": "r²SCAN+U (U = 1 eV on uranium)", "program": "our DFT code", "known_error": "On oxides and halides of Ce and uranium in our tests, it missed measured formation enthalpies by 0.04 eV per atom on average."}, "notes": ["A learned potential took the relaxation's first steps, and DFT finished it. No distortion of lower symmetry was looked for, except any that an order of spins or orbitals brings, so the crystal may be unstable against one.", "The values with spin–orbit coupling rest on a further run, with no atom moved and the spins started along c. All the others leave it out.", "The hull is built from a list of measured and predicted phases of these elements, in the same method. Most of those were relaxed by a learned potential and then loosely by DFT, which in a few left the potential's cell as it was.", "The energies of the metals with a U, and of O₂, F₂ and Cl₂, each have a shift that is fitted to measured formation enthalpies.", "A label such as O1 counts that element's sites, in the structure's order.", "Sm is calculated as trivalent, with its 4f electrons held in the core, so their moment and levels are left out. Its PAW file is pslibrary's, regenerated with an added f projector that was set by agreement with VASP.", "Holding 4f in the core leaves false steps in formation energy from one lanthanide to the next. In our tests against measurement, and relative to La₂O₃, the sesquioxides in plain r²SCAN are bound too weakly by 0.4 eV for each Pr, 0.25 for Nd and 0.1 for Sm, and too strongly by up to 0.1 for Tb to Er and 0.2 for Tm. Gd's and Lu's, with 4f in the valence, are 0.15 and 0.2 too weak on that scale. The steps are smaller in alloys. The energy above the hull mostly cancels these steps. A frozen 4f shell overstates the lanthanides' contraction. In our r²SCAN tests against measured cells, insulators' volumes were typically 2% too large with Pr or Nd and 1 to 2% too small with Dy to Tm, against 0.5% too large with Y, La or Lu. Sm's empty 4f level may really lie below the conduction band, and narrow the gap.", "The moments on uranium are the spins alone, without the orbital moment, which opposes the spin and is usually as large or larger. The real moments on uranium, and their order, may be quite different, or they may vanish.", "Uranium has no stable isotope, so this crystal is radioactive.", "Its gap is called direct or indirect in the zone of the magnetic cell, which is twice as large as the crystal's primitive cell and folds its bands.", "The formation energy isn't corrected for spin–orbit coupling.", "In our tests on UO₂, CeO₂ and CeF₃, the gap in r²SCAN+U was about 1 to 3 eV too narrow (against the measured gaps in Chen and Kaltsoyannis, J. Phys. Chem. C 126, 11426, 2022; Lukens et al., Chemical Science, 2023; and Itoh et al., Journal of Luminescence, 2009).", "With spin–orbit coupling a gap in r²SCAN+U is usually too narrow, so it needn't be nearer the real one than the gap without.", "Its values with spin–orbit coupling are our DFT code's without it, plus the changes that VASP finds in r²SCAN+U, since our DFT code can't add it with our PAW files that hold 4f electrons in the core.", "r²SCAN+U can choose the wrong magnetic order, or give one to a crystal that really has none."], "caution": "Some of these results are doubtful; see the notes after them.", "structure": {"cell": {"a": 6.17, "c": 8.928}, "sites": [["Ba", "4d", 0, 0.5, 0.25], ["Sm", "2a", 0, 0, 0], ["U", "2b", 0, 0, 0.5], ["O", "4e", 0, 0, 0.2586], ["O", "8h", 0.2005, 0.3189, 0]], "relaxed_in": "r²SCAN+U (U = 1 eV on uranium)", "before_relaxation": {"source": "a calculated one from the Alexandria database", "space_group": "I4/m", "cell": {"a": 6.217, "c": 8.982}, "sites": [["Ba", "4d", 0, 0.5, 0.25], ["Sm", "2a", 0, 0, 0], ["U", "2b", 0, 0, 0.5], ["O", "4e", 0, 0, 0.2588], ["O", "8h", 0.2033, 0.3169, 0]]}}, "values": {"formation_energy_eV_per_atom": -3.552, "energy_above_hull_meV_per_atom": 0, "band_gap_eV": 2.76, "gap_is_direct": true, "least_direct_gap_eV": 2.76, "density_g_per_cm3": 7.42, "volume_Å3_per_atom": 16.99, "magnetic_order_without_4f_moments": "antiferromagnetic", "kind_of_order_is_decided_in_this_method": false, "net_moment_without_4f_moments_μB_per_formula_unit": 0.0, "band_gap_with_spin_orbit_eV": 2.52, "dimensions_of_bonding": 3, "is_polar": false, "nearest_neighbours_Å": {"U–O": 2.16, "Sm–O": 2.31, "Ba–O": 2.79}, "neighbours": {"Ba": "12 O (4 at 2.79, 4 at 3.09 and 4 at 3.50 Å) [distorted BaO₁₂ cuboctahedron]", "Sm": "6 O (2 at 2.31 and 4 at 2.32 Å) [SmO₆ octahedron]", "U": "6 O at 2.16 Å [UO₆ octahedron]", "O1": "1 U at 2.16 Å, 1 Sm at 2.31 Å and 4 Ba at 3.09 Å", "O2": "1 U at 2.16 Å, 1 Sm at 2.32 Å and 4 Ba (2 at 2.79 and 2 at 3.50 Å)"}, "shortest_distances_of_other_pairs_Å": {"Ba–Sm": 3.81, "Ba–U": 3.81}, "lowest_mixture_of_other_formulas": [{"formula": "BaSm2O4", "space_group": "Pnma", "share_of_atoms": 0.35, "formation_energy_eV_per_atom": -3.564, "structure_is_from": "the Materials Project"}, {"formula": "Ba2U2O7", "space_group": "Imma", "share_of_atoms": 0.275, "formation_energy_eV_per_atom": -3.538, "structure_is_from": "the Materials Project"}, {"formula": "Ba17U11O42", "space_group": "P-1", "share_of_atoms": 0.219, "formation_energy_eV_per_atom": -3.412, "structure_is_from": "the Materials Project"}, {"formula": "Ba3UO6", "space_group": "P2_1/c", "share_of_atoms": 0.156, "formation_energy_eV_per_atom": -3.296, "structure_is_by_analogy": true}], "energy_above_that_mixture_meV_per_atom": -70}, "notes_on_the_results": {"notes": ["Through its 12 O, Ba shares faces with 6 Ba, 4 Sm and 4 U, and corners with 12 Ba. Through its 6 O, Sm shares faces with 8 Ba, and corners with 6 U. Through its 6 O, U shares faces with 8 Ba, and corners with 6 Sm.", "The formation energy is relative to bcc Ba, rhombohedral Sm, uranium's fitted energy and O₂'s fitted energy.", "Another structure of this formula, one from OQMD in space group C2/m, lies 4 meV per atom below the crystal, which counts as a tie, and has nearly the same volume.", "The magnetic order is undecided, since the lowest states are too close to rank with confidence.", "The gap depends on the order: in r²SCAN+U and on the same k-points, another state, with a net moment of 1.0 μB per formula unit, has a gap that is 0.08 eV narrower.", "Occupations of the f shells' natural orbitals, out of 1 for each spin, with U = 1 eV on uranium: U, majority 1.00, 0.23 × 3, 0.08 × 3 and minority 0.18 × 3, 0.08 × 3, 0.00. These 5f orbitals are found without spin–orbit coupling, which would mix them, so the real states are combinations of them.", "The electrons with a U may settle in several states, and this is the lowest that a search found in this cell.", "In VASP's r²SCAN+U, the gap with spin–orbit coupling is 2.49 eV, against 2.73 eV without it. Its band edges weren't searched for again with spin–orbit coupling, so its gap with that may be too wide. VASP's runs for spin–orbit coupling didn't start from its filling of the orbitals, and with a U they may have ended in others."]}, "run_times": {"relaxation_and_ground_state": ["The learned potential PET-OMat, first guess at the structure, which DFT may not use (10 atoms): 9 s on 4 vCPUs (AMD EPYC).", "Our DFT code, r²SCAN+U single point, 9 runs: from 9 s (10 atoms, 4×4×4 k-mesh, light settings) to 54 s (20 atoms, 32 k-points, spin-polarised, light settings) on 4 vCPUs (Intel Xeon), summing to 5.2 min.", "Our DFT code, r²SCAN+U single point, 2 runs (20 atoms, spin-polarised): 23 s (32 k-points, light settings) and 71 s (108 k-points) on 16 vCPUs (Intel Xeon).", "Our DFT code, r²SCAN+U search for the lowest filling of the orbitals, 2 runs (spin-polarised, light settings): 40 s (20 atoms, 12 k-points) and 47 s (10 atoms, 16 k-points) on 4 vCPUs (Intel Xeon).", "Our DFT code, r²SCAN+U relaxation (10 atoms, 4×4×4 k-mesh, spin-polarised, 5 steps): 88 s on 4 vCPUs (Intel Xeon).", "Our DFT code, r²SCAN+U single point with band energies, 2 runs (20 atoms, 108 k-points, spin-polarised): 57 s (bands at 66 k-points) and 84 s (bands at 134 k-points) on 16 vCPUs (Intel Xeon)."]}}